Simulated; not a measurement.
{"formula": "Dy2O3", "space_group": "C2/m", "property": "point defect", "of": {"defect": "Ca on Dy's site", "site": ["Dy", "4i", 0.4669, 0, 0.1869]}, "method": {"name": "HSE06 supercell at one k-point, with the atoms held where r²SCAN left them after a search in PBEsol, and corrected for its size", "program": "VASP 6.6.1, with our DFT code for the band gap and the permittivities, and pydefect 0.10.1 for the correction", "known_error": "Only two deep acceptors' levels were checked, which were 0.06 and 0.13 eV deeper than measured; it binds localised holes less deeply than our study in r²SCAN, by up to 2 eV in the widest gaps."}, "notes": ["This Ca has no valence electron left to give once the defect's charge is −1, so at +1 the further holes are on the host's atoms, some of which may have formed a new bond. Only the nearest neighbours are listed, so longer bonds may be left out.", "The remaining notes are on the crystal's structure and ground state.", "Dy is calculated as trivalent, with its 4f electrons held in the core, so their moment and levels are left out. Its PAW file is pslibrary's, regenerated with an added f projector that was set by agreement with VASP.", "The gap in r²SCAN is usually too narrow, but the 4f levels that are left out, above all Pr's and Tb's, can really lie inside a wide gap, and make the real one narrower still."], "caution": "Some of these results are doubtful; see the notes after them.", "values": {"host_band_gap_eV": 5.56, "stable_charges": [1, -1], "further_charges_may_be_stable": true, "transition_levels": [{"charges": "+1/-1", "above_valence_band_eV": 0.73, "below_conduction_band_eV": 4.83}]}, "structure": {"cell": {"a": 13.91, "b": 3.486, "c": 8.596, "beta": 100.07}, "sites": [["Dy", "4i", 0.135, 0, 0.487], ["Dy", "4i", 0.1907, 0, 0.1373], ["Dy", "4i", 0.4669, 0, 0.1869], ["O", "2a", 0, 0, 0], ["O", "4i", 0.0287, 0, 0.6564], ["O", "4i", 0.2941, 0, 0.3764], ["O", "4i", 0.3251, 0, 0.0299], ["O", "4i", 0.3721, 0, 0.7175]], "relaxed_in": "r²SCAN", "starting_structure": "a calculated one from the Open Quantum Materials Database"}, "ground_state": {"method": "r²SCAN", "program": "our DFT code", "energy_above_hull_meV_per_atom": 27, "magnetic_order_without_4f_moments": "none"}, "notes_on_the_results": {"notes": ["Charges from +3 to −1 were calculated, in a supercell of 75 atoms whose images lie 10.2 Å apart. There, at one mean-value k-point, away from Γ, VASP relaxed 14 defect structures with PBEsol, and then, with r²SCAN, the best at each charge that the defect held. A relaxation stops, often at its first step in the second functional, once it is predicted to gain under 4 meV more in the first or 8 meV in the second, and that gain is counted. One that runs out of steps may have up to 50 meV left. The size correction (after Kumagai and Oba) uses a static permittivity of 18 to 28 by axis. Of three sites it is on the one that is lowest at a charge of −1, by 0.00 and 0.01 eV in PBEsol. Its other charges were started only there, and on another site its levels may differ.", "VASP then ran HSE06 on three of the defect's structures and on the perfect cell, with the atoms held. Those are the states that were stable in r²SCAN or might become so, and the hybrid hasn't tested any other charge. The valence-band top is the perfect cell's highest level, moved by r²SCAN's step from its k-point to the true top, and the gap of 5.6 eV is HSE06's by our DFT code. The 4f electrons of Dy are held in the core, so any band edge, level or trapping that they would bring is left out.", "As the Fermi level rises through the gap, the defect's charge goes from +1 to −1. (+1/−1) lies 0.73 eV above the valence-band top and 4.83 eV below the conduction-band bottom. It takes more than one electron at once, but there the charge 0 lies 0.06 eV higher, so near that a negative U isn't shown.", "Counting from the valence-band top, the study from r²SCAN's energies, in the same gap, has (+1/0) unsettled at 0.10 eV; (0/−1) at 1.04 eV. That study's energy at a charge of 0 isn't plain r²SCAN's, whose self-interaction tends to spread a carrier. The trapped hole's energy is taken from its orbital, as calculated in the same structure without that carrier.", "At a charge of −1, it has 6 O at 2.22 to 2.57 Å, where Dy had 6 O at 2.19 to 2.47 Å. At a charge of +1, it has 6 O at 2.27 to 2.55 Å, where Dy had 6 O at 2.19 to 2.47 Å, and 2 O atoms have moved 0.7 Å off their sites.", "At a charge of +1, HSE06 leaves a force of 1.0 eV/Å, net of any in the perfect cell, on an atom, so that state might gain up to some tenths of an eV by relaxing. With self-interaction taken out, the study in r²SCAN traps a hole 1.04 eV from the valence-band top, at a charge of 0. Methods can differ by half an eV or more on such a carrier, even on one structure.", "HSE06 often makes so wide a gap too narrow, by a few tenths of an eV or, in the widest, by over 2 eV, so levels may lie further from one edge or both than is given, and one just inside the true gap may be missed.", "The remaining notes are on the crystal's structure and ground state.", "The crystal lies 27 meV per atom above another structure of this formula, one from the Materials Project in space group Ia-3."]}, "run_times": {"this_property": ["Our DFT code, r²SCAN single point (15 atoms, 60 k-points): 9 s on 4 vCPUs (AMD EPYC).", "Our DFT code, HSE06 single point with band energies (15 atoms, 36 k-points, bands at 4 k-points): 94 s on 16 vCPUs (AMD EPYC).", "Our DFT code, r²SCAN single point with band energies (15 atoms, 108 k-points, bands at 4 k-points): 11 s on 4 vCPUs (AMD EPYC).", "Our DFT code, r²SCAN DFPT Γ-point phonons, permittivity and Born charges with their ground state (15 atoms, 60 k-points, 80-point k-mesh for the field's response in a reduced basis, 192-point k-mesh for the sum of the electric susceptibility): 12 min on 16 vCPUs (Intel Xeon).", "pydefect, finite-size charge corrections, 26 runs: 2 to 3 s each on 4 vCPUs, summing to 61 s.", "Its runs, timed or not, include those on the perfect crystal, and the semilocal search for the defect's structures."]}}